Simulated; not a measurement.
{"formula": "Ti2GeN", "space_group": "R-3m", "property": "relaxed structure and formation energy", "method": {"name": "r²SCAN", "program": "dft", "known_error": "On compounds other than oxides and halides in our tests, it missed measured formation enthalpies by 0.06 eV per atom and volumes by 1.6% on average. Its competing phases and elements may have used any of our builds. Put on one zero, their energies agreed within 0.13 meV per atom in nine of ten, but about one magnetic run in fifty ended in another state."}, "notes": ["A learned potential took the relaxation's first steps, and DFT finished it. No distortion of lower symmetry was looked for, except any that an order of spins or orbitals brings, so the crystal may be unstable against one.", "The hull is built from a list of measured and predicted phases of these elements, in the same method. Most of those were relaxed by a learned potential and then loosely by DFT, which in a few left the potential's cell as it was.", "In our tests the cohesive energies of 22 transition metals missed by 0.4 eV per atom on average, and a compound carries its elements' errors in proportion.", "The states at the Fermi level are averaged over about 0.1 eV.", "The formation energy is relative to ω-Ti (lower in r²SCAN than its usual form), diamond Ge and N₂ molecules."], "structure": {"cell": {"a": 3.032, "c": 19.506}, "sites": [["Ti", "6c", 0, 0, 0.2246], ["Ge", "3a", 0, 0, 0], ["N", "3b", 0, 0, 0.5]], "relaxed_in": "r²SCAN", "before_relaxation": {"source": "a calculated one from the Alexandria database", "space_group": "R-3m", "cell": {"a": 3.047, "c": 19.629}, "sites": [["Ti", "6c", 0, 0, 0.2244], ["Ge", "3a", 0, 0, 0], ["N", "3b", 0, 0, 0.5]]}}, "values": {"formation_energy_eV_per_atom": -1.214, "energy_above_hull_meV_per_atom": 107, "cohesive_energy_eV_per_atom": 5.72, "band_gap_eV": 0.0, "states_at_fermi_level_per_eV_per_atom": 0.55, "unenhanced_sommerfeld_coefficient_mJ_per_K2_per_mol_of_atoms": 1.3, "density_g_per_cm3": 5.85, "volume_Å3_per_atom": 12.94, "magnetic_order": "none", "dimensions_of_bonding": 3, "is_polar": false, "nearest_neighbours_Å": {"Ti–N": 2.08, "Ti–Ge": 2.75}, "neighbours": {"Ti": "3 N at 2.08 Å, 3 Ge at 2.75 Å and 9 Ti (3 at 2.86 and 6 at 3.03 Å)", "Ge": "6 Ti at 2.75 Å and 6 Ge at 3.03 Å [cuboctahedron]", "N": "6 Ti at 2.08 Å [NTi₆ octahedron, angles 87 to 93°]"}, "lowest_mixture_of_other_formulas": [{"formula": "Ti5Ge3N", "space_group": "P6_3/mcm", "share_of_atoms": 0.562, "formation_energy_eV_per_atom": -1.053, "structure_is_by_analogy": true}, {"formula": "TiN", "space_group": "Fm-3m", "share_of_atoms": 0.375, "formation_energy_eV_per_atom": -1.943, "structure_is_from": "the Materials Project"}, {"formula": "Ge", "share_of_atoms": 0.062}], "energy_above_that_mixture_meV_per_atom": 107}, "notes_on_the_results": {"notes": ["Through its 3 N, Ti shares edges with 3 Ti, and corners with 9 Ti (Ti–N–Ti 93 to 180°). That count leaves out Ge.", "Another structure of this formula, one from OQMD in space group P6_3/mmc, lies 83 meV per atom below the crystal. That structure has a formation energy of −1.297 eV per atom and 12.7 Å³ per atom, and is listed with 8 atoms in its primitive cell. On its own mesh of k-points, that structure's gap is zero in r²SCAN.", "No lower state came from starting with parallel or opposed spins."]}, "run_times": {"relaxation_and_ground_state": ["The learned potential PET-MAD, first guess at the structure, which DFT may not use (4 atoms): 17 s on 4 vCPUs (Intel Xeon).", "r²SCAN single point, 9 runs: from 5 s (4 atoms, 722 k-points, light settings) to 12 s (8 atoms, 361 k-points, spin-polarised, light settings) on 4 vCPUs (AMD EPYC), summing to 74 s.", "r²SCAN single point, 2 runs (8 atoms, 392 k-points, spin-polarised, light settings): 5 to 7 s each on 16 vCPUs (AMD EPYC).", "r²SCAN relaxation (4 atoms, 800 k-points, 6 steps): 10 s on 4 vCPUs (AMD EPYC).", "r²SCAN relaxation (4 atoms, 4,624 k-points, 5 steps): 12 s on 16 vCPUs (AMD EPYC).", "r²SCAN single point with band energies (4 atoms, 1,024 k-points, bands at 438 k-points): 10 s on 4 vCPUs (AMD EPYC).", "Together these used 14 vCPU-minutes."]}}